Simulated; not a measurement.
{"formula": "Cu2HgSiTe2S2", "space_group": "C2", "property": "spin–orbit splittings at the band edges", "method": {"name": "r²SCAN with spin–orbit coupling", "program": "dft", "known_error": "In our tests on 11 semiconductors with no atom heavier than tellurium, r²SCAN's split-off energies were typically 5% under the measured ones (in Carrier and Wei, arXiv:cond-mat/0403409), while its gaps are usually too narrow, and its spin splittings have had only one test against measurement (Sakano et al., arXiv:1205.3005)."}, "notes": ["The bands, and so the gap, were made self-consistent with spin–orbit coupling, with no atom moved.", "The remaining notes are on the crystal's structure and ground state.", "r²SCAN puts Cu's and Ag's filled d levels too high, so such a compound's gap is typically 0.6 to 1.1 eV too narrow, and can close."], "caution": "Some of these results are doubtful; see the notes after them.", "values": {"r²SCAN_gap_without_the_coupling_eV": 0.39, "r²SCAN_gap_with_the_coupling_eV": 0.35, "valence_top_at": "Γ", "conduction_bottom_at": "Γ", "valence_spin_splitting_meV": 0, "valence_spin_splitting_coefficient_α_eV_Å": 0.27, "conduction_spin_splitting_meV": 0, "conduction_spin_splitting_coefficient_α_eV_Å": 0.32}, "structure": {"cell": {"a": 12.314, "b": 5.816, "c": 5.8, "beta": 116.01}, "sites": [["Cu", "4c", 0.2499, 0, 0.3033], ["Hg", "2a", 0, 0.5007, 0], ["Si", "2b", 0, 0.0482, 0.5], ["Te", "4c", 0.1412, 0.7927, 0.861], ["S", "4c", 0.1261, 0.2376, 0.4032]], "relaxed_in": "r²SCAN", "starting_structure": "a calculated one from the Open Quantum Materials Database"}, "ground_state": {"method": "r²SCAN", "program": "dft", "energy_above_hull_meV_per_atom": 76, "magnetic_order": "none"}, "notes_on_the_results": {"notes": ["r²SCAN's gap with the coupling, 0.35 eV, is well under HSE06's with spin–orbit coupling, 0.95, which can make the spin splittings many times too large.", "Without the coupling, neither edge is a threefold level that lies clear of the other bands, so no split-off energy is given.", "Spins at the valence edge: the band's two branches lie within 1 meV of each other. Near Γ they part by 2αk, with a linear coefficient α of 0.27 eV Å roughly along [1 0 3], 0.07 along [0 1 0], and next to nothing at right angles to both. The spins keep mostly to one axis, roughly along [0 0 1]. Their component along it makes up 96% of their squared length, with each direction of k weighted by its splitting squared. Rashba's pattern makes up 23% of the spins' squared length, with the same weights.", "Spins at the conduction edge: the band's two branches lie within 1 meV of each other. Near Γ they part by 2αk, with a linear coefficient α of 0.32 eV Å roughly along [1 0 3] and 0.08 across it. The spins mix Rashba's pattern with a radial one. Their component along any one axis makes up at most 90% of their squared length, with each direction of k weighted by its splitting squared. Rashba's pattern makes up 69% of the spins' squared length, with the same weights."]}, "run_times": {"this_property": ["r²SCAN+SOC single point with band energies (8 atoms, 75 k-points, with a search for the band edges over many further k-points): 38 s on 16 vCPUs (AMD EPYC)."]}}